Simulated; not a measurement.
{"formula": "K2IrTe3O12", "space_group": "C2/m", "property": "relaxed structure and formation energy", "method": {"name": "r²SCAN", "program": "The DFT code, and the DFT code for spin–orbit coupling, in r²SCAN's locally collinear form", "known_error": "On oxides and halides in our tests, it missed measured formation enthalpies by 0.07 eV per atom and volumes by 1% on average. Its competing phases and elements may have used any of our builds. Put on one zero, their energies agreed within 0.13 meV per atom in nine of ten, but about one magnetic run in fifty ended in another state."}, "notes": ["A learned potential took the relaxation's first steps, and DFT finished it. No distortion of lower symmetry was looked for, except any that an order of spins or orbitals brings, so the crystal may be unstable against one.", "The values with spin–orbit coupling rest on a further run, with no atom moved and the spins started along c. All the others leave it out.", "The hull is built from a list of measured and predicted phases of these elements, in the same method. Most of those were relaxed by a learned potential and then loosely by DFT, which in a few left the potential's cell as it was.", "In our tests the cohesive energies of 22 transition metals missed by 0.4 eV per atom on average, and a compound carries its elements' errors in proportion.", "A label such as Te1 counts that element's sites, in the structure's order.", "The formation energy is relative to bcc K, fcc Ir, trigonal Te and O₂ molecules.", "Its gap is called direct or indirect in the zone of the magnetic cell, which is twice as large as the crystal's primitive cell and folds its bands.", "The magnetic orders were compared without spin–orbit coupling, which is strong on Ir, and can change which is lowest.", "r²SCAN can choose the wrong magnetic order, or give one to a crystal that really has none."], "caution": "Some of these results are doubtful; see the notes after them.", "values": {"formation_energy_eV_per_atom": -1.249, "energy_above_hull_meV_per_atom": 0, "cohesive_energy_eV_per_atom": 4.01, "band_gap_eV": 0.47, "gap_is_direct": false, "least_direct_gap_eV": 0.48, "density_g_per_cm3": 5.46, "volume_Å3_per_atom": 14.28, "magnetic_order": "antiferromagnetic", "kind_of_order_is_decided_in_this_method": true, "net_moment_μB_per_formula_unit": 0.0, "formation_energy_with_spin_orbit_eV_per_atom": -1.243, "band_gap_with_spin_orbit_eV": 0.57, "dimensions_of_bonding": 3, "is_polar": false, "nearest_neighbours_Å": {"Te–O": 1.87, "Ir–O": 1.97, "K–O": 2.86}, "neighbours": {"K": "16 O at 2.86 to 3.64 Å [2 more O at 3.84 Å]", "Ir": "6 O (4 at 1.97 and 2 at 2.02 Å) [IrO₆ octahedron, angles 80 to 100°]", "Te1 and Te2": "6 O at 1.87 to 1.95 Å [TeO₆ octahedron, angles 85 to 95°]", "O1 and O4": "1 Te at 1.87 to 1.90 Å, 1 Ir at 1.97 to 2.02 Å (Te–O–Ir 130 to 131°) and 1 K at 2.86 to 3.00 Å", "O2": "2 Te at 1.95 Å (135° apart) and 2 K at 3.17 and 3.49 Å", "O3": "2 Te at 1.93 and 1.95 Å (138° apart) and 1 K at 3.07 Å"}, "shortest_distances_of_other_pairs_Å": {"K–Te": 4.02}, "lowest_mixture_of_other_formulas": [{"formula": "KTe2O6", "space_group": "C2/m", "share_of_atoms": 0.5, "formation_energy_eV_per_atom": -1.263, "structure_is_from": "the Materials Project"}, {"formula": "KIrTeO6", "space_group": "Imma", "share_of_atoms": 0.5, "formation_energy_eV_per_atom": -1.164, "structure_is_from": "Alexandria"}], "energy_above_that_mixture_meV_per_atom": -35}, "structure": {"cell": {"a": 12.1, "b": 7.203, "c": 7.063, "beta": 123.39}, "sites": [["K", "4i", 0.364, 0, 0.6117], ["Ir", "2a", 0, 0, 0], ["Te", "2c", 0, 0, 0.5], ["Te", "4e", 0.25, 0.25, 0], ["O", "4i", 0.0813, 0, 0.3381], ["O", "4i", 0.3229, 0, 0.0631], ["O", "8j", 0.1213, 0.1992, 0.6825], ["O", "8j", 0.1328, 0.1969, 0.0937]], "relaxed_in": "r²SCAN", "before_relaxation": {"source": "a guess, made by putting other elements into another crystal's structure, and relaxing or resizing it with learned potentials", "space_group": "R-3m", "cell": {"a": 7.257, "c": 17.216}, "sites": [["K", "6c", 0, 0, 0.3682], ["Ir", "3a", 0, 0, 0], ["Te", "9d", 0.5, 0, 0.5], ["O", "18h", 0.1307, 0.8693, 0.1917], ["O", "18h", 0.1349, 0.8651, 0.9419]]}}, "notes_on_the_results": {"notes": ["The crystal's relaxation began in space group R-3m with 18 atoms in the primitive cell, and didn't keep that symmetry.", "Through its 6 O, Ir shares corners with 6 Te. Through its 6 O, each Te shares corners with 2 Ir and 4 Te (Te–O–Te 135 to 138°). That count leaves out K.", "No other structure of this formula was found to lie lower.", "The starting structure's symmetry leaves electrons in a partly filled degenerate level, so strains that split it were tried too, and led to this state.", "Spin–orbit coupling changes the gap by at most a third, and on average narrows the direct gaps by under a third of the least one, so the bands are taken not to be inverted by it.", "Without a U, the gap in r²SCAN of a compound with moments on an open d shell can be several times too narrow.", "The two runs' gaps are 0.57 eV with the coupling and 0.48 eV without it. The gap with the coupling is given as it stands, so its difference from the ground state's own gap includes the change of PAW data. The spins' common axis was held where it started, and another may be lower in energy.", "With spin–orbit coupling, Ir's spin density can point many ways within each atom, and r²SCAN has no unique form for that. The run with it takes the locally collinear form, which follows the spin's direction at each point. The gap and Ir's spin can depend strongly on that choice, and on the code. The projected form, which is the DFT code's default and takes only the spin along one axis, tends to give narrower gaps, and the multicollinear form wider ones. None is known to be the most accurate. We haven't tested this form's energies or densities of states against another code."]}, "run_times": {"relaxation_and_ground_state": ["The learned potential PET-MAD, first guess at the structure, which DFT may not use (18 atoms): 10 s on 4 vCPUs (AMD EPYC).", "r²SCAN single point, 3 runs (18 atoms): from 13 s (50 k-points, spin-polarised) to 32 s (4×4×4 k-mesh, spin-polarised, light settings) on 4 vCPUs (Intel Xeon), summing to 66 s.", "r²SCAN single point, 14 runs (spin-polarised): from 8 s (18 atoms, 4×4×4 k-mesh, light settings) to 2.8 min (36 atoms, 200 k-points) on 16 vCPUs, summing to 6.2 min.", "r²SCAN relaxation, 5 runs (spin-polarised): from 21 s (18 atoms, 175 k-points, 6 steps) to 97 s (36 atoms, 36 k-points, 7 steps) on 16 vCPUs (Intel Xeon), summing to 5.0 min.", "r²SCAN single point (36 atoms, 32 k-points, spin-polarised, light settings): 45 s on 16 vCPUs (Intel Xeon).", "r²SCAN single point with band energies, 2 runs (36 atoms, 90 k-points, spin-polarised): 27 s (bands at 36 k-points) and 1.8 min (bands at 97 k-points) on 16 vCPUs.", "r²SCAN single point with band energies (36 atoms, 24 k-points, bands at 14 k-points, spin-polarised): 13 s on 16 vCPUs (Intel Xeon).", "r²SCAN+SOC single point with band energies (36 atoms, 24 k-points, bands at 14 k-points, with a search for the band edges over many further k-points): 74 s on 16 vCPUs (AMD EPYC).", "Together these used 4.3 vCPU-hours."]}}